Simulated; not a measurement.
{"formula": "CdAl4O7", "space_group": "C2/c", "property": "band gap", "method": {"name": "HSE06, without phonons or spin–orbit coupling, but for the values that name the coupling", "program": "dft"}, "values": {"band_gap_eV": 4.92, "gap_type": "direct", "valence_top_at": "Γ", "conduction_bottom_at": "Γ", "least_direct_gap_eV": 4.92, "band_gap_with_spin_orbit_eV": 4.92}, "structure": {"cell": {"a": 12.629, "b": 8.854, "c": 5.417, "beta": 105.39}, "sites": [["Cd", "4e", 0, 0.2101, 0.25], ["Al", "8f", 0.1226, 0.4383, 0.7388], ["Al", "8f", 0.1578, 0.0835, 0.8159], ["O", "4e", 0, 0.4712, 0.25], ["O", "8f", 0.1144, 0.0652, 0.0963], ["O", "8f", 0.1162, 0.2504, 0.648], ["O", "8f", 0.1962, 0.4461, 0.0715]], "relaxed_in": "r²SCAN", "starting_structure": "a calculated one from the Materials Project"}, "ground_state": {"method": "r²SCAN", "program": "dft", "energy_above_hull_meV_per_atom": 20, "band_gap_eV": 3.8, "magnetic_order": "none"}, "notes_on_the_results": {"notes": ["Spin–orbit coupling doesn't change the gap in r²SCAN on this structure, and so is taken not to change HSE06's."], "on_the_method": {"known_error": "In our tests on crystals other than halides to which it gave 4 to 6 eV, HSE06 missed 14 measured band gaps by 0.4 eV on average, nearly always too narrow, and 28 edges of absorption by as much, either way."}}, "run_times": {"this_property": ["HSE06 single point with band energies (24 atoms, 30 k-points, bands at 5 k-points): 34 s on 16 vCPUs (AMD EPYC).", "r²SCAN+SOC single point with band energies (24 atoms, 36 k-points, with a search for the band edges over many further k-points): 20 s on 16 vCPUs (AMD EPYC).", "Together these used 14 vCPU-minutes.", "Of these, the runs added for a study of the band edges with spin–orbit coupling (methods run: r²SCAN+SOC) used 5.3 vCPU-minutes.", "A calculation may also rest on runs that weren't added for it."]}}